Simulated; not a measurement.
{"formula": "CrAu14Ge", "space_group": "Amm2", "property": "relaxed structure and formation energy", "method": {"name": "r²SCAN", "program": "dft", "known_error": "On magnetic metals in our tests, it missed measured formation enthalpies by 0.08 eV per atom and volumes by 2% on average. Its competing phases and elements may have used any of our builds. Put on one zero, their energies agreed within 0.13 meV per atom in nine of ten, but about one magnetic run in fifty ended in another state."}, "notes": ["A learned potential took the relaxation's first steps, and DFT finished it. No distortion of lower symmetry was looked for, except any that an order of spins or orbitals brings, so the crystal may be unstable against one.", "The values with spin–orbit coupling rest on a further run, with no atom moved and the spins started along c. All the others leave it out.", "The hull is built from a list of measured and predicted phases of these elements, in the same method. Most of those were relaxed by a learned potential and then loosely by DFT, which in a few left the potential's cell as it was.", "In our tests the cohesive energies of 22 transition metals missed by 0.4 eV per atom on average, and a compound carries its elements' errors in proportion.", "The states at the Fermi level are averaged over about 0.1 eV.", "A label such as Au1 counts that element's sites, in the structure's order.", "The formation energy is relative to antiferromagnetic bcc Cr, fcc Au and diamond Ge.", "Our list of phases has no other structure of this formula, so none was compared.", "r²SCAN puts the magnetic metals Cr, Fe and Co too low in energy beside many of their compounds, so one that has been made can seem unstable, most of all where that element is among its competing phases. In our tests, the formation energies of CoSb, Co₂P, Zr₂Co, HfCo₂, FeGe, FeSi and Cr₃Si lay about 0.1 to 0.2 eV per atom above measured ones, but those of Pt's alloys with Cr or Fe (CrPt₃, FePt, FePt₃ and Fe₃Pt) lay about as far below.", "r²SCAN can give a metal moments that are too large, or that the real one lacks, and can choose the wrong order."], "caution": "Some of these results are doubtful; see the notes after them.", "structure": {"cell": {"a": 9.597, "b": 5.755, "c": 10.109}, "sites": [["Cr", "2a", 0, 0, 0], ["Au", "2b", 0.5, 0, 0.1589], ["Au", "2b", 0.5, 0, 0.6601], ["Au", "4c", 0.2465, 0, 0.8299], ["Au", "4c", 0.252, 0, 0.3272], ["Au", "4d", 0, 0.2481, 0.2521], ["Au", "4e", 0.5, 0.2495, 0.9106], ["Au", "8f", 0.2445, 0.2494, 0.077], ["Ge", "2a", 0, 0, 0.5032]], "relaxed_in": "r²SCAN", "before_relaxation": {"source": "a calculated one from the Alexandria database", "space_group": "Amm2", "cell": {"a": 9.581, "b": 5.868, "c": 10.231}, "sites": [["Cr", "2a", 0, 0, 0], ["Au", "2b", 0.5, 0, 0.1605], ["Au", "2b", 0.5, 0, 0.6614], ["Au", "4c", 0.2471, 0, 0.831], ["Au", "4c", 0.2522, 0, 0.329], ["Au", "4d", 0, 0.2475, 0.2537], ["Au", "4e", 0.5, 0.2495, 0.9125], ["Au", "8f", 0.2436, 0.2488, 0.0781], ["Ge", "2a", 0, 0, 0.5054]]}}, "values": {"formation_energy_eV_per_atom": 0.025, "energy_above_hull_meV_per_atom": 50, "cohesive_energy_eV_per_atom": 3.43, "band_gap_eV": 0.0, "states_at_fermi_level_per_eV_per_atom": 0.33, "unenhanced_sommerfeld_coefficient_mJ_per_K2_per_mol_of_atoms": 0.78, "density_g_per_cm3": 17.14, "volume_Å3_per_atom": 17.45, "magnetic_order": "antiferromagnetic", "kind_of_order_is_decided_in_this_method": true, "net_moment_μB_per_formula_unit": 0.0, "formation_energy_with_spin_orbit_eV_per_atom": 0.024, "band_gap_with_spin_orbit_eV": 0.0, "states_at_fermi_level_with_spin_orbit_per_eV_per_atom": 0.34, "dimensions_of_bonding": 3, "is_polar": true, "nearest_neighbours_Å": {"Au–Ge": 2.85, "Au–Au": 2.86, "Cr–Au": 2.86}, "neighbours": {"Cr": "10 Au (4 at 2.86, 2 at 2.90 and 4 at 2.92 Å) and 2 Ge at 2.88 Å [anticuboctahedron]", "Au1, Au2 and Au6": "12 Au at 2.87 to 2.98 Å [anticuboctahedron]", "Au3": "11 Au at 2.88 to 2.98 Å and 1 Cr at 2.92 Å [cuboctahedron]", "Au4": "11 Au (2 at 2.88, 8 at 2.91 and 1 at 2.93 Å) and 1 Ge at 3.00 Å [cuboctahedron]", "Au5": "8 Au at 2.86 to 2.94 Å, 2 Cr at 2.90 and 2.92 Å and 2 Ge at 2.90 and 2.91 Å [anticuboctahedron]", "Au7": "1 Ge at 2.85 Å, 1 Cr at 2.86 Å and 10 Au at 2.87 to 2.97 Å [cuboctahedron]", "Ge": "10 Au at 2.85 to 3.00 Å and 2 Cr at 2.88 Å [anticuboctahedron]"}, "lowest_mixture_of_other_formulas": [{"formula": "Au", "share_of_atoms": 0.625}, {"formula": "CrAu4", "space_group": "I4/m", "share_of_atoms": 0.312, "formation_energy_eV_per_atom": -0.08, "structure_is_from": "the Materials Project"}, {"formula": "Ge", "share_of_atoms": 0.062}], "energy_above_that_mixture_meV_per_atom": 50}, "notes_on_the_results": {"notes": ["In its magnetic order, a distortion strains the crystal by up to 0.3% and shifts atoms by up to 0.06 Å, which is averaged out in the structure that is given."]}, "run_times": {"relaxation_and_ground_state": ["The learned potential PET-OMat, first guess at the structure, which DFT may not use (16 atoms): 9 s on 4 vCPUs (Intel Xeon).", "r²SCAN single point (16 atoms, 32 k-points, spin-polarised): 31 s on 4 vCPUs (Intel Xeon).", "r²SCAN single point, 11 runs (spin-polarised): from 17 s (16 atoms, 144 k-points, light settings) to 4.7 min (32 atoms, 270 k-points) on 16 vCPUs, summing to 13 min.", "r²SCAN relaxation, 3 runs (spin-polarised): from 51 s (16 atoms, 144 k-points, 7 steps) to 4.4 min (32 atoms, 80 k-points, 6 steps) on 16 vCPUs, summing to 7.2 min.", "r²SCAN single point with band energies (32 atoms, 270 k-points, bands at 124 k-points, spin-polarised): 8.7 min on 16 vCPUs (Intel Xeon).", "r²SCAN single point with density of states (32 atoms, 45 k-points, 360-point k-mesh for the density of states, spin-polarised): 2.9 min on 16 vCPUs (Intel Xeon).", "r²SCAN+SOC single point with density of states (32 atoms, 45 k-points, 360-point k-mesh for the density of states): 6.8 min on 16 vCPUs (Intel Xeon).", "Together these used 10 vCPU-hours."]}}